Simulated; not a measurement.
{"formula": "VWB2", "space_group": "Pmc2_1", "property": "plasma frequency and Fermi velocity", "method": {"name": "r²SCAN", "program": "The DFT code and BoltzTraP2 26.3.1", "known_error": "In our tests on 28 metals, its plasma frequencies missed the measured ones by 13% in the median and were mostly too high, most of all in the magnets Fe and FeSn, at 1.7 and 2.6 times the measured."}, "notes": ["BoltzTraP2 interpolated the bands from 432 irreducible k-points. The sums over the Fermi surface are at 300 K, without spin–orbit coupling. The plasma frequency is Drude's, unscreened. All electrons are taken to have one mean free path λ, which isn't calculated. Correlations that make electrons heavier are left out."], "caution": "The crystal's structure or ground state is in some doubt; see the notes after the results.", "values": {"plasma_frequency_eV": 5.32, "rms_fermi_velocity_1e5_m_per_s": 4.81, "resistivity_times_mean_free_path_1e-16_ohm_m2": 9.44, "lowest_plasma_frequency_eV": 4.82, "highest_plasma_frequency_eV": 6.05, "resistivity_times_mean_free_path_along_best_axis_1e-16_ohm_m2": 7.7, "resistivity_times_mean_free_path_along_worst_axis_1e-16_ohm_m2": 11.9}, "structure": {"cell": {"a": 3.038, "b": 4.41, "c": 5.781}, "sites": [["V", "2a", 0, 0.1297, 0], ["W", "2b", 0.5, 0.3696, 0.3493], ["B", "2a", 0, 0.3456, 0.6433], ["B", "2b", 0.5, 0.1334, 0.7122]], "relaxed_in": "r²SCAN", "starting_structure": "a calculated one from the Alexandria database"}, "ground_state": {"method": "r²SCAN", "program": "dft", "energy_above_hull_meV_per_atom": 14, "magnetic_order": "none"}, "notes_on_the_results": {"notes": ["The plasma frequency is 6.05 eV along b, 5.01 along a and 4.82 along c, with a root mean square of 5.32. On their own k-mesh, these sums have 0.45 states per eV and atom at the Fermi level.", "The resistivity times λ is 7.70 × 10⁻¹⁶ Ω m² along b, 9.62 along a and 11.9 along c, with a harmonic mean of 9.44.", "The remaining notes are on the crystal's structure and ground state.", "The crystal lies 14 meV per atom above another structure of this formula, one built by analogy with a form of NbWB₂, in space group Amm2."]}, "run_times": {"this_property": ["r²SCAN single point with band energies (8 atoms, 540 k-points, bands at 168 k-points): 22 s on 4 vCPUs (AMD EPYC).", "r²SCAN single point with band energies, 2 runs (8 atoms, 540 k-points): 8 s (bands at 432 k-points) and 12 s (bands at 320 k-points) on 16 vCPUs (AMD EPYC).", "BoltzTraP2, band interpolation and Boltzmann transport, 2 runs (8 atoms, 6 bands): 7 s (168 irreducible k-points) and 7 s (432 irreducible k-points) on 4 vCPUs (AMD EPYC).", "Together these used 7.7 vCPU-minutes."]}}